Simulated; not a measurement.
{"formula": "PuRu3B2", "space_group": "P6/mmm", "property": "relaxed structure and formation energy", "method": {"name": "r²SCAN", "program": "dft", "known_error": "On compounds of Pa to Cm in our tests, with or without rVV10, it missed over 50 measured formation enthalpies by 0.07 to 0.08 eV per atom and 147 volumes by 2.2% on average."}, "notes": ["A learned potential took the relaxation's first steps, and DFT finished it. No distortion of lower symmetry was looked for, except any that an order of spins or orbitals brings, so the crystal may be unstable against one.", "The values with spin–orbit coupling rest on a further run, with no atom moved and the spins started along c. All the others leave it out. With Pa to Cm we haven't tested the coupling's effect on the formation energy, which can differ much between functionals.", "The hull is built from a list of measured and predicted phases of these elements, in the same method. Most of those were relaxed by a learned potential and then loosely by DFT, which in a few left the potential's cell as it was.", "In our tests the cohesive energies of 22 transition metals missed by 0.4 eV per atom on average, and a compound carries its elements' errors in proportion.", "In our tests the cohesive energies of Th to Cm missed by up to 1 eV per atom.", "The density takes Pu's mass number as 244.", "The states at the Fermi level are averaged over about 0.1 eV.", "Our list of phases has no other structure of this formula, so none was compared.", "A partly filled 5f shell has several states in r²SCAN, and a calculation can end in one that is up to 0.1 eV per atom above the lowest, with another gap and another ranking of the magnetic orders. In our tests, r²SCAN's volumes for metals with moments on plutonium ran from 6% too small to 10% too large.", "The moments on plutonium are the spins alone, without the orbital moment, which opposes the spin and is usually as large or larger. The real moments on plutonium, and their order, may be quite different, and in many such metals they vanish. With five 5f electrons plutonium's real moment is about 1 μB at most, and with six it is zero, so a larger spin here doesn't mean a larger real moment.", "Plutonium has no stable isotope, so this crystal is radioactive.", "DFT can miss strong correlation in the 5f bands of plutonium, so the real states at the Fermi level may be quite different.", "r²SCAN can give a metal moments that are too large, or that the real one lacks, and can choose the wrong order."], "structure": {"cell": {"a": 5.538, "c": 2.95}, "sites": [["Pu", "1a", 0, 0, 0], ["Ru", "3g", 0.5, 0, 0.5], ["B", "2c", "1/3", "2/3", 0]], "relaxed_in": "r²SCAN", "before_relaxation": {"source": "a calculated one from the Materials Project", "space_group": "P6/mmm", "cell": {"a": 5.567, "c": 2.944}, "sites": [["Pu", "1a", 0, 0, 0], ["Ru", "3g", 0.5, 0, 0.5], ["B", "2c", "1/3", "2/3", 0]]}}, "values": {"formation_energy_eV_per_atom": -0.467, "energy_above_hull_meV_per_atom": 0, "cohesive_energy_eV_per_atom": 6.22, "band_gap_eV": 0.0, "states_at_fermi_level_per_eV_per_atom": 0.89, "unenhanced_sommerfeld_coefficient_mJ_per_K2_per_mol_of_atoms": 2.1, "density_g_per_cm3": 12.06, "volume_Å3_per_atom": 13.06, "magnetic_order": "ferromagnetic", "kind_of_order_is_decided_in_this_method": true, "net_moment_μB_per_formula_unit": 4.12, "formation_energy_with_spin_orbit_eV_per_atom": -0.482, "band_gap_with_spin_orbit_eV": 0.0, "states_at_fermi_level_with_spin_orbit_per_eV_per_atom": 1.02, "dimensions_of_bonding": 3, "is_polar": false, "nearest_neighbours_Å": {"Ru–B": 2.18, "Pu–Pu": 2.95}, "neighbours": {"Pu": "2 Pu at 2.95 Å, 12 Ru at 3.14 Å and 6 B at 3.20 Å", "Ru": "4 B at 2.18 Å, 6 Ru (4 at 2.77 and 2 at 2.95 Å) and 4 Pu at 3.14 Å", "B": "6 Ru at 2.18 Å and 3 Pu at 3.20 Å"}, "lowest_mixture_of_other_formulas": [{"formula": "PuRu4B4", "space_group": "I4_1/acd", "share_of_atoms": 0.75, "formation_energy_eV_per_atom": -0.483, "structure_is_from": "the Materials Project"}, {"formula": "PuRu2", "space_group": "P6_3/mmc", "share_of_atoms": 0.25, "formation_energy_eV_per_atom": -0.218, "structure_is_by_analogy": true}], "energy_above_that_mixture_meV_per_atom": -51}, "notes_on_the_results": {"notes": ["The formation energy is relative to distorted δ-Pu (not its usual form, antiferromagnetic in r²SCAN, unlike the real metal), hcp Ru and α-rhombohedral B.", "The PuRu₂ in the mixture lies 15 meV per atom below a measured form, which is in space group Fd-3m (COD 1522327).", "The relaxed crystal is itself among the listed phases, one from the Materials Project, and the Materials Project or the COD lists a sample in its space group."]}, "run_times": {"relaxation_and_ground_state": ["r²SCAN single point, 9 runs (spin-polarised): from 14 s (6 atoms, 200 k-points) to 48 s (6 atoms, 1,377 k-points) on 4 vCPUs (AMD EPYC), summing to 3.7 min.", "r²SCAN single point, 7 runs (spin-polarised): from 13 s (12 atoms, 384 k-points, light settings) to 4.0 min (12 atoms, 560 k-points) on 16 vCPUs (AMD EPYC), summing to 10 min.", "r²SCAN relaxation, 4 runs (spin-polarised): from 26 s (6 atoms, 637 k-points, 5 steps) to 4.6 min (24 atoms, 128 k-points, 12 steps) on 16 vCPUs (AMD EPYC), summing to 7.6 min.", "r²SCAN single point with band energies (6 atoms, 1,377 k-points, bands at 228 k-points, spin-polarised): 25 s on 16 vCPUs (AMD EPYC).", "r²SCAN single point with density of states (6 atoms, 270 k-points, 2,160-point k-mesh for the density of states, spin-polarised): 27 s on 4 vCPUs (AMD EPYC).", "r²SCAN+SOC single point with density of states (6 atoms, 270 k-points, 2,160-point k-mesh for the density of states): 44 s on 16 vCPUs (AMD EPYC).", "Together these used 5.3 vCPU-hours."]}}